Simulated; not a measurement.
{"formula": "Ba4MnRuO8", "space_group": "Cmmm", "property": "relaxed structure and formation energy", "method": {"name": "r²SCAN+U (U = 1.7 eV on Mn)", "program": "dft", "known_error": "On oxides and halides with a U in our tests, it missed measured formation enthalpies by 0.03 eV per atom and volumes by 1% on average. Its competing phases and elements may have used any of our builds. Put on one zero, their energies agreed within 0.13 meV per atom in nine of ten, but about one magnetic run in fifty ended in another state."}, "notes": ["The hull is built from a list of measured and predicted phases of these elements, in the same method. Most of those were relaxed by a learned potential and then loosely by DFT, which in a few left the potential's cell as it was.", "The energies of the metals with a U, and of O₂, F₂ and Cl₂, each have a shift that is fitted to measured formation enthalpies.", "A label such as Ba1 counts that element's sites, in the structure's order.", "The formation energy is relative to bcc Ba, Mn's fitted energy, hcp Ru and O₂'s fitted energy.", "Our list of phases has no other structure of this formula, so none was compared.", "Its gap is called direct or indirect in the zone of the magnetic cell, which is twice as large as the crystal's primitive cell and folds its bands.", "The calculation leaves out spin–orbit coupling, which is strong on Ru, and can change or remove the moments, and with them the order and any gap.", "r²SCAN+U can choose the wrong magnetic order, or give one to a crystal that really has none."], "caution": "Some of these results are doubtful; see the notes after them.", "structure": {"cell": {"a": 5.75, "b": 13.087, "c": 5.748}, "sites": [["Ba", "4i", 0, 0.3557, 0], ["Ba", "4j", 0, 0.1425, 0.5], ["Mn", "2a", 0, 0, 0], ["Ru", "2c", 0.5, 0, 0.5], ["O", "4i", 0, 0.1476, 0], ["O", "4j", 0, 0.3477, 0.5], ["O", "8o", 0.2593, 0, 0.2587]], "relaxed_in": "r²SCAN+U (U = 1.7 eV on Mn)", "before_relaxation": {"source": "a guess, made by putting other elements into another crystal's structure, and relaxing or resizing it with learned potentials", "space_group": "Cmmm", "cell": {"a": 5.739, "b": 13.044, "c": 5.736}, "sites": [["Ba", "4i", 0, 0.3556, 0], ["Ba", "4j", 0, 0.1425, 0.5], ["Mn", "2a", 0, 0, 0], ["Ru", "2c", 0.5, 0, 0.5], ["O", "4i", 0, 0.1476, 0], ["O", "4j", 0, 0.3481, 0.5], ["O", "8o", 0.2557, 0, 0.2556]]}}, "values": {"formation_energy_eV_per_atom": -2.553, "energy_above_hull_meV_per_atom": 0, "band_gap_eV": 0.68, "gap_is_direct": false, "least_direct_gap_eV": 0.95, "density_g_per_cm3": 6.4, "volume_Å3_per_atom": 15.45, "magnetic_order": "antiferromagnetic", "kind_of_order_is_decided_in_this_method": false, "net_moment_μB_per_formula_unit": 0.0, "dimensions_of_bonding": 3, "is_polar": false, "nearest_neighbours_Å": {"Mn–O": 1.93, "Ru–O": 1.96, "Ba–O": 2.68}, "neighbours": {"Ba1 and Ba2": "9 O at 2.68 to 2.88 Å", "Mn": "6 O (2 at 1.93 and 4 at 2.11 Å) [MnO₆ octahedron]", "Ru": "6 O (4 at 1.96 and 2 at 1.99 Å) [RuO₆ octahedron]", "O1": "1 Mn at 1.93 Å and 5 Ba (1 at 2.72, 2 at 2.87 and 2 at 2.88 Å)", "O2": "1 Ru at 1.99 Å and 5 Ba (1 at 2.68 and 4 at 2.88 Å)", "O3": "1 Ru at 1.96 Å, 1 Mn at 2.11 Å (Ru–O–Mn 180°) and 4 Ba (2 at 2.76 and 2 at 2.77 Å)"}, "shortest_distances_of_other_pairs_Å": {"Ba–Mn": 3.43, "Ba–Ru": 3.43, "Ba–Ba": 3.73}, "lowest_mixture_of_other_formulas": [{"formula": "Ba10MnRu4O20", "space_group": "I4/mmm", "share_of_atoms": 0.312, "formation_energy_eV_per_atom": -2.436, "structure_is_by_analogy": true}, {"formula": "Ba5Ru2O10", "space_group": "C222_1", "share_of_atoms": 0.304, "formation_energy_eV_per_atom": -2.444, "structure_is_by_analogy": true}, {"formula": "Ba4Mn2O7", "space_group": "Cmce", "share_of_atoms": 0.232, "formation_energy_eV_per_atom": -2.684, "structure_is_by_analogy": true}, {"formula": "Ba4Mn3O10", "space_group": "Cmce", "share_of_atoms": 0.152, "formation_energy_eV_per_atom": -2.608, "structure_is_from": "the Materials Project"}], "energy_above_that_mixture_meV_per_atom": -30}, "notes_on_the_results": {"notes": ["A learned potential took the relaxation's first steps, and DFT finished it. Its relaxation looked for no distortion of lower symmetry, except any that an order of spins or orbitals brings. A separate calculation of its harmonic phonons, in the same method, gave an imaginary mode. That may mean that the crystal would distort at 0 K, but in a metal or a magnet it can also be only an error of that calculation. These values are for the structure as given.", "Through its 9 O, Ba1 shares faces with 5 Ba, 2 Mn and 2 Ru, edges with 4 Ba, and corners with 8 Ba and 1 Mn. Through its 9 O, Ba2 shares faces with 5 Ba, 2 Mn and 2 Ru, edges with 4 Ba, and corners with 8 Ba and 1 Ru. Through its 6 O, Mn shares faces with 8 Ba, and corners with 2 Ba and 4 Ru. Through its 6 O, Ru shares faces with 8 Ba, and corners with 2 Ba and 4 Mn.", "The Ba₅Ru₂O₁₀ in the mixture lies 10 meV per atom below a measured form, which is in space group P6_3/mmc (COD 4030644).", "The relaxed crystal is itself among the listed phases, one built by analogy with a form of Sr₄MnRuO₈.", "The magnetic order is undecided, since the lowest states are too close to rank with confidence.", "Occupations of the d shells' natural orbitals, out of 1 for each spin, with U = 1.7 eV on Mn: Mn, majority 0.99 × 3, 0.97, 0.49 and minority 0.24, 0.12, 0.10 × 2, 0.07.", "The electrons with a U may settle in several states, and this is the lowest that a search found in this cell.", "The crystal has moments on Ru, which has no U, and in our tests on such compounds the gap in r²SCAN+U was typically a third of HSE06's."]}, "run_times": {"relaxation_and_ground_state": ["The learned potential PET-OMat, first guess at the structure, which DFT may not use (14 atoms): 10 s on 4 vCPUs (AMD EPYC).", "r²SCAN+U single point, 8 runs (spin-polarised): from 17 s (14 atoms, 48 k-points) to 28 s (28 atoms, 18 k-points, light settings) on 4 vCPUs (AMD EPYC), summing to 3.0 min.", "r²SCAN+U single point, 10 runs (spin-polarised): from 10 s (28 atoms, 48 k-points, light settings) to 26 s (28 atoms, 72 k-points, light settings) on 16 vCPUs (AMD EPYC), summing to 2.6 min.", "r²SCAN+U search for the lowest filling of the orbitals, 2 runs (spin-polarised, light settings): 18 s (28 atoms, 8 k-points) and 25 s (14 atoms, 3×3×3 k-mesh) on 4 vCPUs (AMD EPYC).", "r²SCAN+U relaxation, 3 runs (spin-polarised, 5 steps): from 17 s (14 atoms, 96 k-points) to 23 s (28 atoms, 48 k-points) on 16 vCPUs (AMD EPYC), summing to 59 s.", "r²SCAN+U single point with band energies, 3 runs (28 atoms, 100 k-points, spin-polarised): from 26 s (bands at 13 k-points) to 56 s (bands at 88 k-points) on 16 vCPUs (AMD EPYC), summing to 1.9 min.", "Together these used 1.7 vCPU-hours."]}}